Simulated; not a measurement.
{"formula": "CsKHgBr4", "space_group": "P2_1/m", "property": "spin–orbit splittings at the band edges", "method": {"name": "r²SCAN with spin–orbit coupling", "program": "dft", "known_error": "In our tests on 11 semiconductors with no atom heavier than tellurium, r²SCAN's split-off energies were typically 5% under the measured ones (in Carrier and Wei, arXiv:cond-mat/0403409), while its gaps are usually too narrow, and its spin splittings have had only one test against measurement (Sakano et al., arXiv:1205.3005)."}, "notes": ["The bands, and so the gap, were made self-consistent with spin–orbit coupling, with no atom moved.", "The crystal has an inversion, which with time reversal keeps every level twofold, so no band's spins are split.", "The remaining notes are on the crystal's structure and ground state.", "The gap of a halide in r²SCAN+rVV10 is typically 25 to 35% too narrow, by our tests."], "values": {"r²SCAN_gap_without_the_coupling_eV": 2.77, "r²SCAN_gap_with_the_coupling_eV": 2.71, "valence_top_at": "Γ", "conduction_bottom_at": "Γ", "valence_spin_splitting_meV": 0, "valence_spin_splitting_coefficient_α_eV_Å": 0, "conduction_spin_splitting_meV": 0, "conduction_spin_splitting_coefficient_α_eV_Å": 0}, "structure": {"cell": {"a": 7.4, "b": 7.555, "c": 9.772, "beta": 108.86}, "sites": [["Cs", "2e", 0.2573, 0.25, 0.4411], ["K", "2e", 0.2719, 0.25, 0.9434], ["Hg", "2e", 0.7219, 0.25, 0.8185], ["Br", "2e", 0.9005, 0.25, 0.6263], ["Br", "2e", 0.9338, 0.25, 0.0892], ["Br", "4f", 0.4743, 0.5151, 0.7658]], "relaxed_in": "r²SCAN+rVV10", "starting_structure": "a calculated one from the Alexandria database"}, "ground_state": {"method": "r²SCAN+rVV10", "program": "dft", "energy_above_hull_meV_per_atom": 16, "magnetic_order": "none"}, "notes_on_the_results": {"notes": ["Without the coupling, neither edge is a threefold level that lies clear of the other bands, so no split-off energy is given."]}, "run_times": {"this_property": ["r²SCAN single point, 2 runs (14 atoms): 16 s (3×3×3 k-mesh) and 39 s (72 k-points) on 4 vCPUs (Intel Xeon).", "r²SCAN single point with band energies (14 atoms, 3×3×3 k-mesh, bands at 55 k-points): 14 s on 16 vCPUs (Intel Xeon).", "r²SCAN single point with band energies (14 atoms, 3×3×3 k-mesh, bands at 5 k-points): 16 s on 4 vCPUs (Intel Xeon).", "r²SCAN+SOC single point with band energies (14 atoms, 3×3×3 k-mesh, with a search for the band edges over many further k-points): 24 s on 16 vCPUs (Intel Xeon).", "Together these used 15 vCPU-minutes."]}}